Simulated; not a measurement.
{"formula": "Na2MgPaS4", "space_group": "P2/m", "property": "relaxed structure and formation energy", "method": {"name": "r²SCAN", "program": "dft", "known_error": "On compounds of Pa to Cm in our tests, with or without rVV10, it missed over 50 measured formation enthalpies by 0.07 to 0.08 eV per atom and 147 volumes by 2.2% on average. Its competing phases and elements may have used any of our builds. Put on one zero, their energies agreed within 0.13 meV per atom in nine of ten, but about one magnetic run in fifty ended in another state."}, "notes": ["A learned potential took the relaxation's first steps, and DFT finished it. No distortion of lower symmetry was looked for, except any that an order of spins or orbitals brings, so the crystal may be unstable against one.", "The values with spin–orbit coupling rest on a further run, with no atom moved and the spins started along c. All the others leave it out. With Pa to Cm we haven't tested the coupling's effect on the formation energy against measurement, and it can differ much between functionals and between programs.", "The hull is built from a list of measured and predicted phases of these elements, in the same method. Most of those were relaxed by a learned potential and then loosely by DFT, which in a few left the potential's cell as it was.", "In our tests the cohesive energies of Th to Cm missed by up to 1 eV per atom.", "A label such as Na1 counts that element's sites, in the structure's order.", "The formation energy is relative to bcc Na, hcp Mg, tetragonal Pa and orthorhombic S₈.", "Our list of phases has no other structure of this formula, so none was compared.", "Few compounds of Pa have been made, so a missing competing phase is likelier than usual.", "A partly filled 5f shell has several states in r²SCAN, and a calculation can end in one that is up to 0.1 eV per atom above the lowest, with another gap and another ranking of the magnetic orders.", "The moments on protactinium are the spins alone, without the orbital moment, which opposes the spin and is usually as large or larger. The real moments on protactinium, and their order, may be quite different, or they may vanish.", "Protactinium has no stable isotope, so this crystal is radioactive.", "Its gap is called direct or indirect in the zone of the magnetic cell, which is twice as large as the crystal's primitive cell and folds its bands. r²SCAN puts the filled 5f levels of protactinium too high and the empty ones too low, so the real gap may be much wider than r²SCAN's.", "r²SCAN can choose the wrong magnetic order, or give one to a crystal that really has none."], "caution": "Some of these results are doubtful; see the notes after them.", "structure": {"cell": {"a": 6.706, "b": 3.876, "c": 7.025, "beta": 108.33}, "sites": [["Na", "1a", 0, 0, 0], ["Na", "1e", 0.5, 0.5, 0], ["Mg", "1f", 0, 0.5, 0.5], ["Pa", "1g", 0.5, 0, 0.5], ["S", "2m", 0.2353, 0, 0.7177], ["S", "2n", 0.2495, 0.5, 0.2663]], "relaxed_in": "r²SCAN", "before_relaxation": {"source": "a calculated one from the Alexandria database", "space_group": "P2/m", "cell": {"a": 6.714, "b": 3.919, "c": 7.072, "beta": 108.57}, "sites": [["Na", "1a", 0, 0, 0], ["Na", "1e", 0.5, 0.5, 0], ["Mg", "1f", 0, 0.5, 0.5], ["Pa", "1g", 0.5, 0, 0.5], ["S", "2m", 0.2348, 0, 0.7164], ["S", "2n", 0.2529, 0.5, 0.2696]]}}, "values": {"formation_energy_eV_per_atom": -1.703, "energy_above_hull_meV_per_atom": 36, "cohesive_energy_eV_per_atom": 4.46, "band_gap_eV": 0.05, "gap_is_direct": true, "least_direct_gap_eV": 0.05, "density_g_per_cm3": 4.12, "volume_Å3_per_atom": 21.67, "magnetic_order": "antiferromagnetic", "kind_of_order_is_decided_in_this_method": false, "net_moment_μB_per_formula_unit": 0.0, "formation_energy_with_spin_orbit_eV_per_atom": -1.706, "band_gap_with_spin_orbit_eV": 0.0, "dimensions_of_bonding": 3, "is_polar": false, "nearest_neighbours_Å": {"Mg–S": 2.66, "Pa–S": 2.68, "Na–S": 2.84}, "neighbours": {"Na1": "6 S (4 at 2.84 and 2 at 2.90 Å) [NaS₆ octahedron, angles 83 to 97°]", "Na2": "6 S (2 at 2.88 and 4 at 2.94 Å) [NaS₆ octahedron, angles 83 to 97°]", "Mg": "6 S (4 at 2.66 and 2 at 2.69 Å) [MgS₆ octahedron, angles 86 to 94°]", "Pa": "6 S (2 at 2.68 and 4 at 2.75 Å) [PaS₆ octahedron]", "S1": "2 Mg at 2.66 Å, 1 Pa at 2.68 Å and 3 Na (1 at 2.90 and 2 at 2.94 Å)", "S2": "1 Mg at 2.69 Å, 2 Pa at 2.75 Å and 3 Na (2 at 2.84 and 1 at 2.88 Å)"}, "shortest_distances_of_other_pairs_Å": {"Na–Na": 3.87, "Mg–Pa": 3.87, "Mg–Mg": 3.88, "Pa–Pa": 3.88}, "lowest_mixture_of_other_formulas": [{"formula": "Na2PaS3", "space_group": "C2/m", "share_of_atoms": 0.75, "formation_energy_eV_per_atom": -1.759, "structure_is_by_analogy": true}, {"formula": "MgS", "space_group": "Fm-3m", "share_of_atoms": 0.25, "formation_energy_eV_per_atom": -1.677, "structure_is_from": "the Materials Project"}], "energy_above_that_mixture_meV_per_atom": 36}, "notes_on_the_results": {"notes": ["Through its 6 S, Na1 shares edges with 6 Na, 4 Mg and 2 Pa, and corners with 6 Pa. Through its 6 S, Na2 shares edges with 6 Na, 2 Mg and 4 Pa, and corners with 6 Mg. Through its 6 S, Mg shares edges with 6 Na, 2 Mg and 4 Pa, and corners with 6 Na. Through its 6 S, Pa shares edges with 6 Na, 4 Mg and 2 Pa, and corners with 6 Na.", "The magnetic order is undecided, since the lowest states are too close to rank with confidence.", "With spin–orbit coupling any gap is at most 0.01 eV."]}, "run_times": {"relaxation_and_ground_state": ["The learned potential PET-MAD, first guess at the structure, which DFT may not use (8 atoms): 10 s on 4 vCPUs (AMD EPYC).", "r²SCAN single point, 8 runs (8 atoms): from 13 s (54 k-points, spin-polarised) to 35 s (210 k-points, spin-polarised, light settings) on 4 vCPUs (Intel Xeon), summing to 3.3 min.", "r²SCAN single point, 12 runs (spin-polarised): from 10 s (8 atoms, 240 k-points, light settings) to 33 s (16 atoms, 252 k-points) on 16 vCPUs (Intel Xeon), summing to 3.3 min.", "r²SCAN relaxation (8 atoms, 240 k-points, spin-polarised, 4 steps): 23 s on 16 vCPUs (Intel Xeon).", "r²SCAN single point (32 atoms, 60 k-points, spin-polarised, light settings): 2.1 min on 16 vCPUs (Intel Xeon).", "r²SCAN single point with band energies, 3 runs (16 atoms, spin-polarised): from 18 s (84 k-points, bands at 10 k-points) to 45 s (252 k-points, bands at 205 k-points) on 16 vCPUs (Intel Xeon), summing to 96 s.", "r²SCAN+SOC single point with band energies (16 atoms, 84 k-points, bands at 10 k-points): 51 s on 16 vCPUs (Intel Xeon).", "Together these used 2.4 vCPU-hours."]}}